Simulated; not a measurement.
{"formula": "Sc3Co2Zn9", "space_group": "Immm", "property": "electric field gradients and quadrupole couplings", "method": {"name": "r²SCAN", "program": "dft", "known_error": "In our tests on 74 crystals, none a known magnet or with a U, 83 quadrupole couplings lay typically 10% from the measured ones, but small ones can be far off, and in four salts with nearly degenerate d orbitals Fe's Mössbauer splittings were mostly 1.6 to 3 times too large."}, "notes": ["The gradients are for atoms at rest. Vzz is the tensor's principal value of largest size. A coupling is the size of eQVzz/h, for the isotope's tabulated quadrupole moment Q (Stone, IAEA, INDC(NDS)-0833, 2021). A site's number counts its element's sites in the structure's order.", "The gradients are those of the magnetic state, whose order, uneven filling of the orbitals or slight distortion can give a site a gradient or an asymmetry that the structure's symmetry forbids. Where it makes a site's atoms differ, the largest is given. An NQR line leaves out the hyperfine field of that order, which would split it.", "The remaining notes are on the crystal's structure and ground state.", "r²SCAN puts the magnetic metals Cr, Fe and Co too low in energy beside many of their compounds, so one that has been made can seem unstable, most of all where that element is among its competing phases.", "r²SCAN can give a metal moments that are too large, or that the real one lacks, and can choose the wrong order."], "caution": "Some of these results are doubtful; see the notes after them.", "values": {"sites": {"Sc1": {"Vzz_1e21_V_per_m2": -2.61, "asymmetry": 0.59, "Vzz_axis": "along c", "isotope": "45Sc", "quadrupole_coupling_size_MHz": 13.9, "highest_NQR_line_MHz": 2.86}, "Sc2": {"Vzz_1e21_V_per_m2": -3.0, "asymmetry": 0.05, "Vzz_axis": "along c", "isotope": "45Sc", "quadrupole_coupling_size_MHz": 16.0, "highest_NQR_line_MHz": 3.42}, "Co": {"Vzz_1e21_V_per_m2": -1.89, "asymmetry": 0.73, "isotope": "59Co", "quadrupole_coupling_size_MHz": 19.2, "highest_NQR_line_MHz": 3.88}, "Zn1": {"Vzz_1e21_V_per_m2": -4.94, "asymmetry": 0.59, "isotope": "67Zn", "quadrupole_coupling_size_MHz": 14.6, "highest_NQR_line_MHz": 4.12}, "Zn2": {"Vzz_1e21_V_per_m2": -4.84, "asymmetry": 0.85, "isotope": "67Zn", "quadrupole_coupling_size_MHz": 14.3, "highest_NQR_line_MHz": 3.87}, "Zn3": {"Vzz_1e21_V_per_m2": 4.65, "asymmetry": 0.33, "isotope": "67Zn", "quadrupole_coupling_size_MHz": 13.7, "highest_NQR_line_MHz": 4.03}}}, "structure": {"cell": {"a": 4.195, "b": 8.865, "c": 11.592}, "sites": [["Sc", "2a", 0, 0, 0], ["Sc", "4i", 0, 0, 0.3064], ["Co", "4h", 0, 0.1677, 0.5], ["Zn", "2d", 0.5, 0, 0.5], ["Zn", "8l", 0, 0.2768, 0.1267], ["Zn", "8l", 0, 0.362, 0.3457]], "relaxed_in": "r²SCAN", "starting_structure": "a calculated one from the Alexandria database"}, "ground_state": {"method": "r²SCAN", "program": "dft", "energy_above_hull_meV_per_atom": 57, "magnetic_order": "antiferromagnetic"}, "notes_on_the_results": {"notes": ["At Co, Zn1, Zn2 and Zn3, a coarser mesh of k-points may change the gradient by up to a quarter, or by 0.04 × 10²¹ V/m² where it is small.", "Where the asymmetry is near 1, Vzz's sign and axis say little."]}, "run_times": {"this_property": ["r²SCAN single point with electric field gradients, 2 runs (28 atoms, spin-polarised): 3.1 min (144 k-points) and 5.7 min (294 k-points) on 16 vCPUs (AMD EPYC)."]}}